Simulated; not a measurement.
{"material": "amorphous SiO₂/largely crystalline HfO₂ with an oxide layer of 75% Sr and 25% Ga", "family": "dipole layers between amorphous silica and largely crystalline hafnia", "design": {"dopant": "Sr", "codopant": "Ga", "share": 25}, "added_cations_1e14_per_cm2": {"Ga": 1.81, "Sr": 5.44}, "method": "Learned potentials made this structure. NEP89 quenched the two films, and PET-MAD relaxed them, and then, with every mass set to 25 u, melted the middle of the stack at 5000 K, held it at 3200 K for 4.5 ps, cooled it to 1400 K in 9 ps and then to 100 K, and relaxed it. r²SCAN at 500 eV (PAW, Γ point, dipole correction) then relaxed it for up to 12 steps, towards 0.12 eV/Å. Atoms tagged 0 stayed where the potentials put them, and those tagged 2 moved as one body. The undoped stacks' and crystalline oxides' values were calculated beforehand in the DFT code, with the same PAW files. A threshold shift is the vacuum step of a blank, which is the same stack with a layer of HfO₂, less this stack's.", "check_against_measurements": "This method missed its check: for six elements, differences between mean shifts were 0.32 V off, where 0.25 was allowed and predicting no change gives 0.44. That supports a large change's direction, and not its size. The other quantities are unchecked. No measured shift was compared for Ga. Measured with Sr alone, in other stacks: the most negative of five caps of unknown dose (Kirsch et al., Applied Physics Letters, 2008), whose shifts were 0.25 to 0.6 V in size (Sivasubramani et al., VLSI Symposium 2007).", "limits": "There is no silicon channel, gate metal or fixed charge, and the layer was put at the interface by hand. The potentials have no explicit long-range electrostatics. PET-MAD's energies favour large dipoles more than r²SCAN's do, so it probably exaggerates differences between layers. The slab's free faces can set its gap. The melt's height is fixed by an assumed volume for each oxide, which the added thickness mostly repeats.", "note": "This is one small glass. Its step scatters from glass to glass by 0.6 to 1.2 V, depending on the layer, so only the mean of many is a prediction. A state's shares are as the DFT code divides it among the atoms, and another division would give other shares.", "zero_of_the_shifts": "The blank only adds HfO₂ to HfO₂, which should shift nothing, yet its vacuum step lies 0.26 ± 0.05 V from that of the stack with no layer, for an unknown cause. So the zero of these shifts is unsure by about that much, and those from the blank were mostly more negative than the measured ones.", "threshold_shift_of_all_cells_V": {"mean": -0.777, "standard_error": 0.074, "cells": 128, "mean_from_the_stack_with_no_layer": -0.512}, "r2SCAN": {"vacuum_step_hafnia_less_silica_eV": -1.85, "slab_gap_eV": 3.45, "highest_filled_state_shares": {"O": 0.95, "Si": 0.03, "Hf": 0.0, "Sr": 0.02, "Ga": 0.0}, "lowest_empty_state_shares": {"O": 0.41, "Si": 0.0, "Hf": 0.56, "Sr": 0.0, "Ga": 0.03}, "threshold_shift_V": -0.073, "largest_force_left_eV_per_angstrom": 0.082, "dopants": {"Ga": {"effective_coordination_number": 4.54, "oxygen_bond_angstrom": 1.921, "share_of_its_oxygens_on_Si": 0.2, "share_of_its_oxygens_on_Hf": 0.9}, "Sr": {"effective_coordination_number": 5.15, "oxygen_bond_angstrom": 2.545, "share_of_its_oxygens_on_Si": 0.76, "share_of_its_oxygens_on_Hf": 0.32}}, "Si_O_Si_bridges": 42, "oxygens_on_one_Si": 12, "O_O_bonds": 0}, "structure_from_the_learned_potentials": {"cell_angstrom": [10.5, 10.5, 29.0], "elements": "O O O O O Si O Si O O O O Si O Si O Si O Si O O O O Si O Si Si Si O Si O O O Si O Si Si O Si Si O O Si O O Si O Si O O O O O O O Si Si O O O O Si O O O O O O Si O O Si O O O O Hf O Hf Hf Hf Hf O O O O O O O Hf O O O O O O Hf O Hf Hf O O O O O O Hf O O O O Hf O Hf O O O Hf O Hf O O O O Hf O O O O O Hf Hf Hf O O Hf Hf O O Hf O Hf Hf Hf Sr O Sr O Sr Ga O Ga O O Sr O Sr Sr O O O", "tags": "11101000101010011001111111101001000111111101001000110011101000000100001011211122222121222121112122121111212211212121222222112212221211111211211211111111111111111", "positions_angstrom": [[3.996, 1.788, 10.076], [2.339, 7.703, 9.787], [8.039, 9.913, 12.724], [7.817, 4.798, 7.977], [0.061, 3.812, 12.002], [1.522, 1.25, 6.226], [5.402, 3.393, 7.72], [4.64, 0.647, 6.358], [6.832, 8.199, 14.387], [2.52, 8.545, 5.406], [4.162, 4.398, 9.801], [1.077, 5.396, 6.707], [4.318, 0.418, 9.36], [9.558, 6.74, 7.938], [8.636, 4.002, 6.821], [9.615, 1.358, 9.7], [2.425, 6.881, 11.158], [3.071, 0.876, 6.112], [10.462, 2.067, 8.58], [9.814, 8.587, 14.279], [1.789, 5.441, 10.801], [7.623, 6.593, 9.897], [3.541, 3.103, 12.119], [0.526, 4.431, 10.557], [2.829, 9.739, 11.858], [9.426, 8.957, 12.803], [4.321, 9.058, 11.639], [1.106, 8.886, 6.124], [7.48, 5.547, 12.419], [4.436, 5.568, 5.725], [0.708, 10.421, 5.664], [0.911, 3.181, 9.588], [4.964, 9.688, 5.724], [10.241, 6.297, 6.519], [1.336, 2.779, 5.621], [6.708, 8.98, 13.024], [6.678, 4.911, 13.746], [1.662, 4.525, 14.102], [4.549, 3.162, 10.882], [1.672, 9.029, 12.825], [3.936, 7.428, 11.681], [9.673, 5.096, 9.946], [2.011, 4.146, 6.253], [1.5, 7.448, 12.373], [1.316, 8.785, 7.75], [4.153, 4.334, 8.205], [5.15, 5.319, 13.924], [5.995, 3.208, 6.196], [0.04, 7.7, 5.741], [4.352, 5.691, 7.346], [0.284, 9.769, 12.257], [6.56, 7.951, 11.767], [7.597, 3.036, 6.09], [9.241, 5.176, 5.852], [2.832, 10.281, 9.172], [0.507, 3.509, 13.659], [7.713, 6.852, 11.49], [9.753, 3.099, 7.562], [9.101, 7.628, 11.883], [5.626, 4.54, 5.331], [3.855, 8.33, 7.645], [4.02, 8.399, 6.016], [4.667, 7.1, 5.28], [5.421, 1.825, 5.592], [1.115, 1.322, 7.772], [4.988, 9.754, 10.318], [2.792, 3.655, 7.606], [5.012, 0.698, 7.942], [2.661, 8.774, 8.668], [3.067, 4.83, 5.211], [6.109, 3.057, 11.045], [8.626, 5.834, 8.907], [6.036, 8.614, 19.433], [5.69, 0.512, 20.165], [2.282, 2.044, 23.787], [3.679, 7.9, 18.924], [4.14, 9.682, 19.653], [2.257, 0.075, 19.983], [7.532, 8.441, 23.36], [2.28, 5.855, 22.265], [0.532, 8.442, 23.363], [0.532, 3.191, 23.362], [7.532, 6.968, 21.972], [6.119, 2.52, 16.375], [0.531, 9.693, 21.778], [0.876, 1.947, 13.563], [0.532, 1.72, 21.973], [5.783, 7.296, 23.786], [0.532, 4.443, 21.78], [5.58, 6.912, 18.479], [9.28, 9.735, 23.734], [2.284, 5.239, 20.04], [0.84, 2.739, 18.529], [0.427, 0.246, 17.955], [9.281, 2.044, 23.786], [9.416, 0.454, 20.107], [4.032, 8.441, 23.364], [7.531, 1.718, 21.972], [7.54, 9.937, 19.716], [5.781, 5.855, 22.264], [7.489, 0.836, 18.279], [4.088, 5.485, 18.101], [8.349, 3.647, 17.707], [4.174, 0.222, 17.938], [2.281, 7.294, 23.789], [7.517, 5.392, 15.125], [5.781, 0.606, 22.262], [9.282, 7.294, 23.788], [5.745, 5.618, 20.178], [6.02, 3.235, 19.375], [4.03, 4.441, 21.781], [9.416, 1.781, 18.278], [7.531, 9.692, 21.777], [2.238, 6.655, 18.164], [4.03, 9.691, 21.779], [3.682, 2.64, 18.686], [2.279, 9.736, 23.737], [2.281, 0.606, 22.263], [0.532, 6.969, 21.974], [9.282, 0.606, 22.261], [5.782, 2.045, 23.787], [5.781, 4.487, 23.739], [9.211, 3.123, 19.942], [8.924, 8.606, 19.352], [7.532, 3.19, 23.363], [4.032, 1.719, 21.974], [7.505, 6.134, 18.401], [4.031, 6.968, 21.976], [7.529, 4.442, 21.779], [2.279, 4.486, 23.74], [7.653, 4.42, 19.533], [9.282, 5.855, 22.264], [5.62, 1.734, 18.066], [9.356, 5.686, 20.136], [9.06, 7.346, 16.535], [2.263, 1.331, 17.965], [4.183, 4.277, 19.673], [9.281, 4.484, 23.736], [9.155, 1.671, 16.253], [8.04, 3.234, 15.703], [5.782, 9.736, 23.736], [0.396, 4.297, 19.68], [9.458, 6.981, 18.414], [4.032, 3.19, 23.364], [3.721, 3.241, 14.489], [9.683, 3.842, 14.546], [1.698, 1.486, 11.321], [0.453, 5.541, 18.058], [4.133, 7.434, 14.797], [7.437, 7.133, 15.763], [5.18, 9.58, 12.946], [0.413, 9.704, 19.614], [5.829, 7.388, 16.613], [0.843, 8.012, 18.89], [8.21, 2.515, 11.594], [2.394, 1.605, 16.124], [0.464, 0.241, 15.291], [0.332, 6.429, 14.945], [2.134, 9.11, 14.319], [7.041, 3.317, 13.829], [2.309, 6.899, 16.296]]}, "structure_after_r2SCAN": {"cell_angstrom": [10.5, 10.5, 29.0], "elements": "O O O O O Si O Si O O O O Si O Si O Si O Si O O O O Si O Si Si Si O Si O O O Si O Si Si O Si Si O O Si O O Si O Si O O O O O O O Si Si O O O O Si O O O O O O Si O O Si O O O O Hf O Hf Hf Hf Hf O O O O O O O Hf O O O O O O Hf O Hf Hf O O O O O O Hf O O O O Hf O Hf O O O Hf O Hf O O O O Hf O O O O O Hf Hf Hf O O Hf Hf O O Hf O Hf Hf Hf Sr O Sr O Sr Ga O Ga O O Sr O Sr Sr O O O", "tags": "11101000101010011001111111101001000111111101001000110011101000000100001011211122222121222121112122121111212211212121222222112212221211111211211211111111111111111", "positions_angstrom": [[4.028, 1.787, 10.089], [2.334, 7.72, 9.802], [8.112, 9.966, 12.68], [7.817, 4.798, 7.977], [0.09, 3.837, 12.007], [1.522, 1.25, 6.226], [5.402, 3.393, 7.72], [4.64, 0.647, 6.358], [6.92, 8.298, 14.384], [2.52, 8.545, 5.406], [4.181, 4.396, 9.802], [1.077, 5.396, 6.707], [4.331, 0.419, 9.361], [9.558, 6.74, 7.938], [8.636, 4.002, 6.821], [9.632, 1.367, 9.718], [2.46, 6.895, 11.169], [3.071, 0.876, 6.112], [10.462, 2.067, 8.58], [9.882, 8.634, 14.254], [1.795, 5.466, 10.811], [7.639, 6.621, 9.89], [3.538, 3.119, 12.115], [0.536, 4.449, 10.554], [2.894, 9.752, 11.862], [9.494, 8.995, 12.774], [4.377, 9.065, 11.623], [1.106, 8.886, 6.124], [7.532, 5.604, 12.42], [4.436, 5.568, 5.725], [0.708, 10.421, 5.664], [0.912, 3.196, 9.584], [4.964, 9.688, 5.724], [10.241, 6.297, 6.519], [1.336, 2.779, 5.621], [6.779, 9.041, 13.003], [6.769, 5.008, 13.783], [1.74, 4.579, 14.074], [4.564, 3.167, 10.891], [1.734, 9.066, 12.836], [3.99, 7.439, 11.649], [9.673, 5.102, 9.95], [2.011, 4.146, 6.253], [1.579, 7.475, 12.416], [1.316, 8.785, 7.75], [4.153, 4.334, 8.205], [5.24, 5.419, 13.973], [5.995, 3.208, 6.196], [0.04, 7.7, 5.741], [4.352, 5.691, 7.346], [0.356, 9.791, 12.226], [6.618, 8.0, 11.762], [7.597, 3.036, 6.09], [9.241, 5.176, 5.852], [2.844, 10.28, 9.182], [0.557, 3.581, 13.656], [7.765, 6.895, 11.478], [9.753, 3.099, 7.562], [9.156, 7.673, 11.853], [5.626, 4.54, 5.331], [3.855, 8.33, 7.645], [4.02, 8.399, 6.016], [4.667, 7.1, 5.28], [5.421, 1.825, 5.592], [1.115, 1.322, 7.772], [5.032, 9.762, 10.301], [2.792, 3.655, 7.606], [5.012, 0.698, 7.942], [2.661, 8.774, 8.668], [3.067, 4.83, 5.211], [6.118, 3.065, 11.103], [8.626, 5.834, 8.907], [6.214, 8.85, 19.467], [5.868, 0.733, 20.237], [2.476, 2.246, 23.856], [3.861, 8.135, 18.958], [4.321, 9.9, 19.72], [2.434, 0.282, 20.047], [7.726, 8.643, 23.429], [2.474, 6.057, 22.334], [0.726, 8.644, 23.432], [0.726, 3.393, 23.432], [7.726, 7.17, 22.041], [6.271, 2.692, 16.463], [0.725, 9.895, 21.847], [0.863, 1.999, 13.582], [0.726, 1.922, 22.042], [5.977, 7.498, 23.856], [0.726, 4.645, 21.849], [5.76, 7.134, 18.537], [9.474, 9.937, 23.803], [2.465, 5.462, 20.115], [1.02, 2.959, 18.589], [0.608, 0.457, 18.007], [9.475, 2.246, 23.855], [9.616, 0.658, 20.178], [4.226, 8.643, 23.433], [7.725, 1.92, 22.041], [7.72, 10.157, 19.784], [5.975, 6.057, 22.334], [7.672, 1.075, 18.379], [4.265, 5.711, 18.172], [8.515, 3.872, 17.751], [4.338, 0.45, 18.016], [2.475, 7.496, 23.858], [7.62, 5.532, 15.14], [5.975, 0.808, 22.331], [9.476, 7.496, 23.857], [5.922, 5.844, 20.245], [6.191, 3.462, 19.453], [4.224, 4.643, 21.85], [9.594, 2.0, 18.329], [7.725, 9.894, 21.846], [2.421, 6.867, 18.232], [4.224, 9.893, 21.848], [3.851, 2.878, 18.731], [2.473, 9.938, 23.806], [2.475, 0.808, 22.332], [0.726, 7.171, 22.042], [9.476, 0.808, 22.33], [5.975, 2.247, 23.856], [5.975, 4.689, 23.808], [9.389, 3.344, 19.99], [9.082, 8.855, 19.295], [7.725, 3.392, 23.432], [4.226, 1.921, 22.043], [7.682, 6.353, 18.49], [4.225, 7.17, 22.045], [7.723, 4.644, 21.848], [2.472, 4.688, 23.809], [7.829, 4.634, 19.593], [9.476, 6.057, 22.333], [5.788, 1.949, 18.165], [9.54, 5.906, 20.197], [9.211, 7.461, 16.564], [2.437, 1.554, 18.004], [4.362, 4.501, 19.736], [9.475, 4.686, 23.805], [9.303, 1.847, 16.32], [8.166, 3.395, 15.765], [5.976, 9.938, 23.805], [0.58, 4.515, 19.741], [9.623, 7.182, 18.455], [4.226, 3.392, 23.433], [3.802, 3.352, 14.466], [9.775, 3.98, 14.575], [1.71, 1.508, 11.324], [0.635, 5.753, 18.125], [4.28, 7.564, 14.845], [7.588, 7.279, 15.772], [5.241, 9.614, 12.924], [0.602, 9.928, 19.665], [6.002, 7.563, 16.664], [1.014, 8.222, 18.969], [8.222, 2.477, 11.637], [2.521, 1.78, 16.158], [0.576, 0.346, 15.352], [0.495, 6.516, 14.983], [2.199, 9.201, 14.327], [7.136, 3.419, 13.893], [2.462, 7.078, 16.359]]}, "run_times": ["melt and quench of 2 cells with the learned potential PET-MAD, 64 runs (161 atoms): 2,079 to 7,228 s each on 4 vCPUs (AMD EPYC, Intel Xeon).", "r²SCAN relaxation, 128 runs (161 atoms): 100 to 903 s each on 16 vCPUs (AMD EPYC, Intel Xeon).", "HSE06 single point, 4 runs (161 atoms): 386 to 603 s each on 16 vCPUs (AMD EPYC)."]}